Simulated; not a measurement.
{"fragment": "CH3", "formula": "CH3", "covered_by": "CO*, 12 in the cell, or 9.6 a nm²", "face": "tetragonal WSi₂(112)", "about": "Part of a network of reactions for the thermal atomic layer deposition of WSi2 on itself. The slab was cut from the crystal at rev-vdW-DF2's lattice (a = 3.226, c = 7.858 Å), and is 8.4 Å thick, with its lowest 57% of atoms held and Si outermost. In rev-vdW-DF2 it had the lowest surface energy of 19 endings of 9 low-index faces that aren't polar, each in its smallest cell, at chemical potentials midway between those of the film's equilibria with its two neighbouring solids. In rev-vdW-DF2's tests of this slab with Cl, CO and an adatom, a finer k-mesh than the energies' moved an energy of adsorption by up to 0.005 eV (0.3%), a wider cell (where the site was the same) by 0.04 eV (2.4%), and more held layers by 0.09 eV (5.5%), where the percentages are of those energies' mean size. Its outer atoms shift off their symmetric places, in patterns that lie within 0.02 eV a cell of one another. The film is taken to be this form of the crystal, though it may grow in another, or be amorphous.", "method": "Plane-wave PAW DFT in our DFT code. rev-vdW-DF2 made the structures and vibrations, from starts that learned potentials proposed, and r²SCAN+rVV10, optB88-vdW and RPBE are single points on those structures. optB88-vdW is close kin to rev-vdW-DF2, so their agreement shows little. RPBE has no dispersion, so it binds large fragments too weakly, to the slab and to each other. A star marks what is adsorbed. Energies are electronic, with no zero-point energy unless they say so. PET-MAD ran with D3 dispersion. The slab is W24Si60, with its lowest 48 atoms held, in a cell of 1.24 nm² by 25 Å, with a dipole correction. Its k-mesh is 2×2 shifted for structures and 3×3 for energies, which are extrapolated from a Gaussian smearing of 0.2 eV. Each energy had a search for lower electronic states. rev-vdW-DF2's also tested for a magnet, and the other methods have spin only where it found one. In a bond or a structure the slab's atoms are marked (s) and the layer's (l), and z is from the slab's highest atom under the layer alone. Atoms count as bonded within 1.22 times the sum of their covalent radii plus 0.1 Å, and hollows of different stacking aren't told apart. Wavenumbers are with the slab held still, so by the reduced mass the stretch of a bond to one of its atoms is too low, by up to about half where that atom is much the lighter. The layer is held still too, so the stretch of a heavy atom's bond to one of its light atoms can be several times too low. The layer's copies are spectators, and whatever the equation names is added to them. Every structure has that same count, which stay whole on the slab but are arranged anew, and its energy is taken against the layer alone, as its own search arranged it, which needn't be the lowest way. What is added can squeeze the spectators into the rest of a small cell, which can cost more than on a wide face at this coverage. Only a metal atom that is added, bare or in a complex, may bond to spectators, and not if one of its ligands is their like. Any other bond to one counts as another species, and so as another step. Whether such a layer would form, or last at a process's temperature, isn't tested here.", "the_layer_alone_in_rev-vdW-DF2": {"copies_by_their_bonds": {"C to 2 Si": 5, "C to 1 W": 3, "C to 1 Si and 1 W": 3, "C to 1 Si": 1}, "it_rebuilds_the_face": "It moves atoms of the slab by up to about 1.7 Å."}, "known_errors": ["Against 9 binding energies of H, O and small molecules on Ru, Rh and Ir, derived from measurements, the mean absolute error was 0.33 eV (29% of the mean size) in rev-vdW-DF2, 0.49 (43%) in r²SCAN+rVV10, 0.33 (29%) in optB88-vdW and 0.29 (25%) in RPBE. In rev-vdW-DF2, all of them were too strong. RPBE's error is mostly that of NH₃ and two alkanes, which it binds too weakly or not at all. In rev-vdW-DF2, 7 differences between them of over 0.2 eV (0.61 on average) were 25% off, and 100% had the right sign. So rev-vdW-DF2 missed our pass mark (0.2 eV and 25%, with differences under 50% off and 85% right in sign). Trends between faces are barely tested. No measured case had a halogen, a precursor or a large ligand, or was on Mo or a compound.", "That check is of clean faces. Among spectators only two values were checked, water's binding among O on Ru and CO's barrier to burning among O on Rh (with 0.44 of a layer, against the measured 0.5), and the mean absolute error was 0.18 eV (20% of the mean size) in rev-vdW-DF2, 0.33 (37%) in r²SCAN+rVV10, 0.18 (21%) in optB88-vdW and 0.27 (30%) in RPBE. These are too few for a pass.", "A lower arrangement may exist. A fragment that is no step's reactant has seldom had such a start.", "Of 161 random states and tops on covered faces, a search twice as long from another seed found one lower by over 0.1 eV for 29 (18%), by 1.12 eV at most, and only a higher one for 25. It found one for 1 of the 2 that had none.", "In 14 random cases with no spin in the narrower cells, VASP's r²SCAN+rVV10 gave the saddles' heights over their two ends within 0.008 eV of this program's on average (1.0% of their mean size), and 0.04 eV at worst."], "search": "The learned potential PET-MAD relaxed 124 starts, and then 96 changes to the lowest. Some were set aside, as two spectators came within bonding distance (29 starts); it bonded to a spectator (26 starts); one of the slab's atoms left its site (22 starts); a spectator rose out of contact with the slab (2 starts). Another learned potential relaxed the lowest again. DFT relaxed 4 of the proposed structures.", "reaction": "CH3(g) → CH3*", "its_energy_eV": {"covered": {"r²SCAN+rVV10": -3.05, "optB88-vdW": -2.97, "RPBE": -2.43, "signs": "agree"}, "clean": {"rev-vdW-DF2": -2.9, "r²SCAN+rVV10": -2.87, "optB88-vdW": -2.87, "RPBE": -2.54}}, "rise_from_the_clean_face_eV": {"r²SCAN+rVV10": -0.18, "optB88-vdW": -0.1, "RPBE": 0.11, "signs": "differ, but only by RPBE's"}, "in_rev-vdW-DF2": {"bonded": "C to 1 Si", "bonded_on_the_clean_face": "C to 1 Si", "bonds_to_the_slab_Å": {"C1–Si(s)": [1.89]}, "own_bonds_Å": {"C1–H2": 1.1, "C1–H3": 1.1, "C1–H4": 1.1}, "bader_charge_e": -0.55, "bader_charges_e": {"C1": -0.72, "H2": 0.06, "H3": 0.05, "H4": 0.06}, "work_function_eV": {"the_layer_alone": 5.99, "with_it": 5.75}, "to_the_nearest_spectators_Å": ["H4–O(l) 2.35", "H2–O(l) 2.44", "C1–C(l) 2.98"], "structure_Å": "C1 0.00 0.00 1.66; H2 -0.34 1.04 1.79; H3 0.84 -0.18 2.35; H4 -0.82 -0.67 1.94; Si(s) 0.61 -0.34 -0.09; O(l) -1.65 -2.79 1.35; O(l) -0.93 3.36 1.33; C(l) 2.10 1.56 0.25"}, "doubts": ["Some of these results are doubtful; see the notes after them."], "notes_on_the_results": {"doubts": ["CH3*, with the layer, moves an atom of the slab by about 2.18 Å, so it doesn't simply lie on the face as that was cut.", "The layer itself may not last. In rev-vdW-DF2 a structure of it in which one of the slab's atoms left its site lay 1.03 eV lower, and was set aside."]}, "run_times": ["a search for a fragment's layers with the learned potential PET-MAD (140 atoms): 8,206 s on 16 vCPUs (AMD EPYC).", "anneals by molecular dynamics, and relaxations with a learned potential, and not DFT (108 atoms): 87 s on one shared H100.", "relaxations with a learned potential, and not DFT, 2 runs (108 to 112 atoms): 2 to 3 s each on one shared H100.", "rev-vdW-DF2 relaxation of a slab in our DFT code, 9 runs (108 to 112 atoms): 162 to 382 s each on 16 vCPUs (AMD EPYC, Intel Xeon).", "rev-vdW-DF2 single point on a slab in our DFT code, with a search for lower electronic states, 5 runs (108 to 112 atoms): 20 to 382 s each on 16 vCPUs (AMD EPYC, Intel Xeon).", "a search for a fragment's poses with the learned potential PET-MAD (88 atoms): 124 s on 16 vCPUs (AMD EPYC).", "a search for a fragment's poses among spectators with the learned potential PET-MAD (112 atoms): 1,017 s on 16 vCPUs (Intel Xeon).", "r²SCAN+rVV10 single point on a slab in our DFT code, with a search for lower electronic states, 3 runs (108 to 112 atoms): 113 to 177 s each on 16 vCPUs (AMD EPYC).", "optB88-vdW single point on a slab in our DFT code, with a search for lower electronic states, 3 runs (108 to 112 atoms): 42 to 110 s each on 16 vCPUs (AMD EPYC, Intel Xeon).", "RPBE single point on a slab in our DFT code, with a search for lower electronic states, 3 runs (108 to 112 atoms): 42 to 52 s each on 16 vCPUs (AMD EPYC, Intel Xeon).", "rev-vdW-DF2 force constants of an adsorbate by finite differences in our DFT code (112 atoms): 521 s on 16 vCPUs (Intel Xeon)."]}